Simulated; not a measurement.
{"formula": "Tl6SeI4", "space_group": "P4/mnc", "property": "phonon spectrum", "method": {"name": "harmonic phonons by finite displacements in r²SCAN+rVV10", "program": "The DFT code for the forces and phonopy 4.13 for the interpolation, with our own scripts for the force constants and sums", "known_error": "In our tests of r²SCAN on insulators without moments, the highest optical frequency at Γ, without any longitudinal shift, was typically 1.3% from the measured one (91 crystals) and the entropy at 298 K 1.2% (62), with nine in ten within about 6 and 4%, but one soft polar mode was 30% too low."}, "notes": ["The force constants are from frozen waves at 6 distinct wavevectors, on a superlattice that is at least 18 Å across.", "The LO–TO splitting is from Born charges and ε∞ found by perturbation theory with r²SCAN.", "The optical frequencies at Γ are without the shift of the longitudinal modes.", "The sums over the modes are given whether or not the crystal survives to each temperature, and leave out anharmonicity and thermal expansion.", "An instability between the calculated wavevectors could be missed, as could a weak one to a uniform strain.", "The Debye temperature is that of a Debye spectrum with the same mean frequency, and can lie far from the usual one, which rests on the sound waves.", "The dispersion's lines are in the reciprocal axes of the conventional cell, and run from Γ up to the wave that doubles the primitive cell. A point with * is interpolated, which is least sure for the lowest branches, and can make a real mode imaginary. At ζ = 0 the longitudinal modes have their shift for that direction.", "The vibrations are calculated without spin–orbit coupling, which can shift them with such heavy atoms.", "The remaining notes are on the crystal's structure and ground state.", "Without spin–orbit coupling, the gap in r²SCAN+rVV10 of a halide of Tl or Pb is typically about 10% too narrow.", "With spin–orbit coupling a gap in r²SCAN+rVV10 is usually too narrow, so it needn't be nearer the real one than the gap without."], "caution": "The crystal's structure or ground state is in some doubt; see the notes after the results.", "structure": {"cell": {"a": 9.126, "c": 9.696}, "sites": [["Tl", "4e", 0, 0, 0.3064], ["Tl", "8h", 0.1106, 0.3181, 0], ["Se", "2a", 0, 0, 0], ["I", "8g", 0.1632, 0.6632, 0.25]], "relaxed_in": "r²SCAN+rVV10", "starting_structure": "a measured one from the Crystallography Open Database"}, "values": {"has_imaginary_modes": false, "highest_frequency_cm-1": 144, "optical_frequencies_at_gamma_cm-1": [14, 14, 19, 19, 27, 29, 30, 30, 31, 32, 32, 32, 34, 34, 35, 35, 35, 38, 38, 38, 38, 44, 47, 47, 49, 49, 51, 51, 54, 55, 55, 55, 55, 55, 57, 57, 58, 59, 61, 61, 62, 62, 65, 66, 67, 70, 70, 72, 72, 72, 72, 73, 74, 76, 79, 81, 85, 112, 112, 114, 114, 123, 123], "highest_longitudinal_frequency_at_gamma_cm-1": 141, "frequencies_at_zone_boundary_cm-1": {"Z": [12, 12, 12, 12, 26, 26, 26, 26, 32, 32, 33, 33, 34, 34, 34, 34, 35, 35, 35, 35, 35, 35, 41, 41, 47, 47, 47, 47, 47, 47, 47, 47, 49, 49, 55, 55, 55, 55, 60, 60, 64, 64, 64, 64, 66, 66, 68, 68, 71, 71, 71, 71, 73, 73, 74, 74, 75, 75, 90, 90, 113, 113, 113, 113, 143, 143], "M": [13, 13, 16, 16, 25, 25, 27, 27, 31, 31, 31, 31, 33, 33, 35, 35, 36, 36, 37, 37, 39, 39, 40, 40, 41, 41, 43, 43, 46, 46, 52, 52, 53, 53, 55, 55, 56, 56, 58, 58, 60, 60, 61, 61, 64, 64, 69, 69, 72, 72, 72, 72, 73, 73, 74, 74, 76, 76, 87, 87, 117, 117, 121, 121, 123, 123], "A": [15, 15, 15, 15, 25, 25, 25, 25, 26, 26, 26, 26, 35, 35, 35, 35, 36, 36, 39, 39, 40, 40, 40, 40, 45, 45, 46, 46, 52, 52, 52, 52, 52, 52, 56, 56, 56, 56, 57, 57, 58, 58, 63, 63, 64, 64, 68, 68, 69, 69, 69, 69, 73, 73, 73, 73, 74, 74, 81, 81, 119, 119, 119, 119, 141, 141], "R": [17, 17, 24, 24, 24, 24, 26, 26, 28, 28, 31, 31, 32, 32, 34, 34, 36, 36, 36, 36, 39, 39, 40, 40, 43, 43, 46, 46, 47, 47, 50, 50, 50, 50, 58, 58, 59, 59, 59, 59, 61, 61, 62, 62, 64, 64, 68, 68, 70, 70, 72, 72, 72, 72, 73, 73, 73, 73, 86, 86, 113, 113, 118, 118, 142, 142], "X": [17, 17, 18, 18, 26, 26, 27, 27, 30, 30, 31, 31, 31, 31, 34, 34, 34, 34, 36, 36, 36, 36, 40, 40, 42, 42, 43, 43, 47, 47, 49, 49, 51, 51, 57, 57, 58, 58, 58, 58, 64, 64, 65, 65, 66, 66, 69, 69, 71, 71, 71, 71, 72, 72, 74, 74, 76, 76, 88, 88, 113, 113, 121, 121, 123, 123]}, "dispersion_cm-1": {"(ζ, 0, 0)": {"ζ = 0": [0, 0, 0, 14, 14, 19, 19, 27, 29, 30, 30, 31, 32, 32, 32, 34, 34, 35, 35, 35, 38, 38, 38, 38, 44, 47, 47, 49, 49, 51, 51, 54, 55, 55, 55, 55, 55, 57, 57, 59, 59, 61, 62, 62, 65, 66, 67, 68, 70, 72, 72, 72, 72, 73, 74, 76, 79, 81, 85, 90, 112, 113, 114, 123, 123, 126], "ζ = 1/4*": [10, 11, 17, 17, 18, 21, 23, 27, 29, 30, 32, 32, 32, 32, 34, 34, 34, 35, 36, 36, 36, 37, 37, 38, 44, 44, 45, 46, 48, 49, 50, 51, 52, 54, 56, 56, 58, 58, 58, 59, 61, 63, 63, 63, 65, 66, 67, 69, 71, 71, 72, 72, 73, 73, 74, 75, 76, 79, 86, 90, 113, 113, 116, 123, 123, 125], "ζ = 1/2": [17, 17, 18, 18, 26, 26, 27, 27, 30, 30, 31, 31, 31, 31, 34, 34, 34, 34, 36, 36, 36, 36, 40, 40, 42, 42, 43, 43, 47, 47, 49, 49, 51, 51, 57, 57, 58, 58, 58, 58, 64, 64, 65, 65, 66, 66, 69, 69, 71, 71, 71, 71, 72, 72, 74, 74, 76, 76, 88, 88, 113, 113, 121, 121, 123, 123]}, "(ζ, ζ, 0)": {"ζ = 0": [0, 0, 0, 14, 14, 19, 19, 27, 29, 30, 30, 31, 32, 32, 32, 34, 34, 35, 35, 35, 38, 38, 38, 38, 44, 47, 47, 49, 49, 51, 51, 54, 55, 55, 55, 55, 55, 57, 57, 59, 59, 61, 62, 62, 65, 66, 67, 68, 70, 72, 72, 72, 72, 73, 74, 76, 79, 81, 85, 90, 112, 113, 114, 123, 123, 126], "ζ = 1/4*": [13, 14, 14, 22, 23, 23, 24, 28, 29, 30, 31, 31, 32, 33, 33, 34, 35, 35, 36, 36, 37, 37, 37, 39, 42, 44, 44, 46, 46, 49, 50, 50, 53, 55, 55, 56, 58, 59, 59, 59, 60, 61, 61, 63, 65, 66, 68, 69, 72, 72, 72, 72, 72, 73, 74, 75, 75, 78, 86, 89, 115, 115, 117, 123, 123, 124], "ζ = 1/2": [13, 13, 16, 16, 25, 25, 27, 27, 31, 31, 31, 31, 33, 33, 35, 35, 36, 36, 37, 37, 39, 39, 40, 40, 41, 41, 43, 43, 46, 46, 52, 52, 53, 53, 55, 55, 56, 56, 58, 58, 60, 60, 61, 61, 64, 64, 69, 69, 72, 72, 72, 72, 73, 73, 74, 74, 76, 76, 87, 87, 117, 117, 121, 121, 123, 123]}, "(0, 0, ζ)": {"ζ = 0": [0, 0, 0, 14, 14, 19, 19, 27, 29, 30, 30, 31, 32, 32, 32, 34, 34, 35, 35, 35, 38, 38, 38, 38, 44, 47, 47, 49, 49, 51, 51, 54, 55, 55, 55, 55, 55, 57, 59, 59, 61, 61, 62, 62, 65, 65, 66, 67, 70, 70, 72, 72, 72, 73, 74, 76, 79, 81, 85, 88, 112, 112, 114, 114, 123, 141], "ζ = 1/4*": [9, 9, 14, 14, 18, 21, 21, 29, 30, 30, 31, 33, 33, 34, 34, 35, 35, 35, 35, 37, 37, 37, 38, 40, 44, 45, 47, 47, 48, 49, 49, 51, 51, 55, 55, 55, 55, 55, 59, 60, 62, 62, 63, 63, 66, 66, 67, 68, 70, 70, 71, 72, 72, 73, 74, 76, 76, 79, 87, 89, 112, 112, 113, 113, 132, 144], "ζ = 1/2": [12, 12, 12, 12, 26, 26, 26, 26, 32, 32, 33, 33, 34, 34, 34, 34, 35, 35, 35, 35, 35, 35, 41, 41, 47, 47, 47, 47, 47, 47, 47, 47, 49, 49, 55, 55, 55, 55, 60, 60, 64, 64, 64, 64, 66, 66, 68, 68, 71, 71, 71, 71, 73, 73, 74, 74, 75, 75, 90, 90, 113, 113, 113, 113, 143, 143]}}, "density_of_states": {"bin_width_cm-1": 10, "percent_of_modes": [0, 5, 10, 20, 12, 14, 13, 14, 3, 0, 0, 5, 2, 1, 1]}, "mean_frequency_cm-1": 56, "mean_frequency_by_element_cm-1": {"Tl": 43, "Se": 110, "I": 61}, "debye_temperature_of_the_mean_frequency_K": 107, "widest_gap_cm-1": 22, "branch_groups": [{"branches": 60, "range_cm-1": [0, 90], "kinetic_energy_percent": {"Tl": 59, "I": 39}}, {"branches": 6, "range_cm-1": [112, 144], "kinetic_energy_percent": {"Se": 84, "Tl": 10}}], "zero_point_energy_meV_per_atom": 10.4, "vibrational_free_energy_meV_per_atom": {"50 K": 6, "100 K": -8, "200 K": -53, "298 K": -110, "600 K": -331, "1000 K": -684}, "vibrational_entropy_J_per_K_mol_atoms": {"50 K": 19.1, "100 K": 34.3, "200 K": 51.0, "298 K": 60.8, "600 K": 78.2, "1000 K": 90.9}, "isochoric_heat_capacity_J_per_K_mol_atoms": {"50 K": 19.9, "100 K": 23.4, "200 K": 24.5, "298 K": 24.8, "600 K": 24.9, "1000 K": 24.9}, "isochoric_specific_heat_at_298_K_J_per_g_K": 0.15, "mean_on_site_force_constant_N_per_m": {"Tl": 27, "Se": 61, "I": 31}, "rms_displacement_along_one_axis_at_298_K_Å": {"Tl": 0.18, "Se": 0.138, "I": 0.176}, "rms_displacement_along_one_axis_at_0_K_Å": {"Tl": 0.048, "Se": 0.049, "I": 0.051}, "rms_displacement_by_axis_at_298_K_Å": {"Tl": {"c": 0.17, "perpendicular to c": 0.185}, "Se": {"c": 0.132, "perpendicular to c": 0.141}, "I": {"c": 0.187, "perpendicular to c": 0.171}}}, "measured": ["Measured: standard entropy 671 J/(mol K) (298 K, EMF).", "Measured: standard entropy 671 J/(mol K), or 61 J/(K·mol of atoms) (298 K, EMF)."], "ground_state": {"method": "r²SCAN+rVV10", "program": "dft", "energy_above_hull_meV_per_atom": 0, "magnetic_order": "none"}, "notes_on_the_results": {"notes": ["The zone's boundary is listed only where a wave doubles the cell. The softest mode there has 63% of its kinetic energy on Tl and 35% on I, and moves the atoms mostly perpendicular to c. Tl moves furthest.", "The remaining notes are on the crystal's structure and ground state.", "The ground state's band edges weren't searched for again with spin–orbit coupling, so its gap with that may be too wide."]}, "run_times": {"this_property": ["r²SCAN+rVV10 single point (22 atoms, 32 k-points): 31 s on 4 vCPUs (AMD EPYC).", "r²SCAN+rVV10 single point, 47 runs: from 14 s (22 atoms, 32 k-points) to 1.8 min (44 atoms, 16 k-points) on 16 vCPUs, summing to 39 min.", "r²SCAN DFPT permittivity and Born charges with their ground state (22 atoms, 3×3×3 k-mesh, 5×5×5 k-mesh for the density and further k-points of its own for the field's response): 4.3 min on 16 vCPUs (AMD EPYC).", "phonopy, phonon spectrum and thermal properties from given force constants (22 atoms): 3 s on 4 vCPUs (AMD EPYC).", "phonopy, phonon density of states from given force constants (22 atoms): 2 s on 4 vCPUs (AMD EPYC).", "phonopy, phonon dispersion from given force constants (22 atoms): 2 s on 4 vCPUs (AMD EPYC).", "Together these used 12 vCPU-hours."]}}